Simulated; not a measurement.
{"fragment": "SiH3SiH2", "formula": "Si2H5", "covered_by": "O*, 12 in the cell, or 10.7 a nm²", "face": "Mo(110)", "about": "Part of a network of reactions for the thermal atomic layer deposition of Mo on itself. The slab was cut from the crystal at rev-vdW-DF2's lattice (a = 3.149 Å), and is 6.7 Å thick, with its lowest 50% of atoms held. In rev-vdW-DF2's tests of this slab with Cl, CO and an adatom, a finer k-mesh than the energies' moved an energy of adsorption by up to 0.03 eV (1.5%), a wider cell (where the site was the same) by 0.02 eV (0.8%), and more held layers by 0.02 eV (0.9%), where the percentages are of those energies' mean size. ", "method": "Plane-wave PAW DFT in our DFT code. rev-vdW-DF2 made the structures and vibrations, from starts that learned potentials proposed, and r²SCAN+rVV10, optB88-vdW and RPBE are single points on those structures. optB88-vdW is close kin to rev-vdW-DF2, so their agreement shows little. RPBE has no dispersion, so it binds large fragments too weakly, to the slab and to each other. A star marks what is adsorbed. Energies are electronic, with no zero-point energy unless they say so. PET-MAD ran with D3 dispersion. The slab is Mo64, with its lowest 32 atoms held, in a cell of 1.12 nm² by 25 Å, with a dipole correction. Its k-mesh is 2×2 shifted for structures and 3×3 for energies, which are extrapolated from a Gaussian smearing of 0.2 eV. Each energy had a search for lower electronic states. rev-vdW-DF2's also tested for a magnet, and the other methods have spin only where it found one. In a bond or a structure the slab's atoms are marked (s) and the layer's (l), and z is from the slab's highest atom under the layer alone. Atoms count as bonded within 1.22 times the sum of their covalent radii plus 0.1 Å, and hollows of different stacking aren't told apart. Wavenumbers are with the slab held still, so by the reduced mass the stretch of a bond to one of its atoms is too low, by up to about half where that atom is much the lighter. The layer is held still too, so the stretch of a heavy atom's bond to one of its light atoms can be several times too low. The layer's copies are spectators, and whatever the equation names is added to them. Every structure has that same count, which stay whole on the slab but are arranged anew, and its energy is taken against the layer alone, as its own search arranged it, which needn't be the lowest way. What is added can squeeze the spectators into the rest of a small cell, which can cost more than on a wide face at this coverage. Only a metal atom that is added, bare or in a complex, may bond to spectators, and not if one of its ligands is their like. Any other bond to one counts as another species, and so as another step. Whether such a layer would form, or last at a process's temperature, isn't tested here.", "the_layer_alone_in_rev-vdW-DF2": {"copies_by_their_bonds": {"O to 3 Mo": 11, "O to 4 Mo": 1}}, "known_errors": ["Against 9 binding energies of H, O and small molecules on Ru, Rh and Ir, derived from measurements, the mean absolute error was 0.33 eV (29% of the mean size) in rev-vdW-DF2, 0.49 (43%) in r²SCAN+rVV10, 0.33 (29%) in optB88-vdW and 0.29 (25%) in RPBE. In rev-vdW-DF2, all of them were too strong. RPBE's error is mostly that of NH₃ and two alkanes, which it binds too weakly or not at all. In rev-vdW-DF2, 7 differences between them of over 0.2 eV (0.61 on average) were 25% off, and 100% had the right sign. So rev-vdW-DF2 missed our pass mark (0.2 eV and 25%, with differences under 50% off and 85% right in sign). Trends between faces are barely tested. No measured case had a halogen, a precursor or a large ligand, or was on Mo or a compound.", "That check is of clean faces. Among spectators only two values were checked, water's binding among O on Ru and CO's barrier to burning among O on Rh (with 0.44 of a layer, against the measured 0.5), and the mean absolute error was 0.18 eV (20% of the mean size) in rev-vdW-DF2, 0.33 (37%) in r²SCAN+rVV10, 0.18 (21%) in optB88-vdW and 0.27 (30%) in RPBE. These are too few for a pass.", "A lower arrangement may exist. A fragment that is no step's reactant has seldom had such a start.", "Of 161 random states and tops on covered faces, a search twice as long from another seed found one lower by over 0.1 eV for 29 (18%), by 1.12 eV at most, and only a higher one for 25. It found one for 1 of the 2 that had none.", "In 14 random cases with no spin in the narrower cells, VASP's r²SCAN+rVV10 gave the saddles' heights over their two ends within 0.008 eV of this program's on average (1.0% of their mean size), and 0.04 eV at worst."], "search": "The learned potential PET-MAD relaxed 72 starts, and then 32 changes to the lowest. Some were set aside, as it bonded to a spectator (23 starts); it broke up (5 starts). Another learned potential relaxed the lowest again. DFT relaxed 5 of the proposed structures.", "reaction": "2 SiH4(g) → SiH3SiH2* + 1.5 H2(g)", "its_energy_eV": {"covered": {"rev-vdW-DF2": -1.58, "r²SCAN+rVV10": -1.85, "optB88-vdW": -1.27, "RPBE": -0.34, "range": "1.51 eV, 120% of their mean size (0.58 eV without RPBE)", "signs": "agree"}, "clean": {"rev-vdW-DF2": -2.25, "r²SCAN+rVV10": -2.47, "optB88-vdW": -2.1, "RPBE": -1.59}}, "rise_from_the_clean_face_eV": {"rev-vdW-DF2": 0.67, "r²SCAN+rVV10": 0.62, "optB88-vdW": 0.82, "RPBE": 1.25, "range": "0.63 eV, 75% of their mean size (0.20 eV without RPBE)", "signs": "agree"}, "in_rev-vdW-DF2": {"bonded": "Si to 3 Mo; H to 1 Mo (×2); Si to 2 Mo", "bonded_on_the_clean_face": "Si to 3 Mo; H to 1 Mo (×2)", "bonds_to_the_slab_Å": {"Si1–Mo(s)": [2.53, 2.53, 2.6], "H3–Mo(s)": [1.99], "Si4–Mo(s)": [2.59, 2.82], "H7–Mo(s)": [1.9]}, "own_bonds_Å": {"Si1–H2": 1.5, "Si1–H3": 1.61, "Si1–Si4": 2.61, "Si4–H5": 1.49, "Si4–H6": 1.49, "Si4–H7": 1.61}, "bader_charge_e": -0.22, "bader_charges_e": {"Si1": 0.95, "H2": -0.58, "H3": -0.56, "Si4": 1.71, "H5": -0.6, "H6": -0.6, "H7": -0.54}, "work_function_eV": {"the_layer_alone": 5.94, "with_it": 5.68}, "wavenumbers_cm-1": "133 173 196 232 285 320 352 386 511 521 580 593 738 918 1032 1197 1591 1601 2119 2148 2163", "to_the_nearest_spectators_Å": ["H7–O(l) 2.13", "H3–O(l) 2.30", "H3–O(l) 2.38"], "structure_Å": "Si1 0.00 0.00 1.74; H2 -0.14 0.10 3.23; H3 1.60 0.03 1.54; Si4 -0.57 -2.51 2.17; H5 -1.88 -2.46 2.88; H6 0.51 -2.65 3.19; H7 -0.70 -4.02 1.61; Mo(s) 1.44 1.11 -0.12; Mo(s) -0.44 -1.54 -0.22; Mo(s) -1.22 1.01 -0.23; Mo(s) 0.43 -4.13 0.10; O(l) 0.18 -5.89 1.12; O(l) 3.77 -0.62 1.12; O(l) 2.87 1.98 1.09"}, "doubts": ["Some of these results are doubtful; see the notes after them."], "notes_on_the_results": {"doubts": ["In rev-vdW-DF2 3 of 5 starts of SiH3SiH2* didn't stay as they were. The lowest of those became SiH2SiH* + 2 H*, 0.57 eV below the given state, which may be short-lived."]}, "run_times": ["a search for a fragment's layers with the learned potential PET-MAD (89 atoms): 1,288 s on 16 vCPUs (AMD EPYC).", "anneals by molecular dynamics, and relaxations with a learned potential, and not DFT (76 atoms): 125 s on one shared H100.", "relaxations with a learned potential, and not DFT, 2 runs (76 to 83 atoms): 2 s each on one shared H100.", "rev-vdW-DF2 relaxation of a slab in our DFT code, 10 runs (76 to 83 atoms): 40 to 236 s each on 16 vCPUs (AMD EPYC).", "rev-vdW-DF2 single point on a slab in our DFT code, with a search for lower electronic states, 4 runs (76 to 83 atoms): 20 to 834 s each on 16 vCPUs (AMD EPYC, Intel Xeon).", "a search for a fragment's poses with the learned potential PET-MAD (71 atoms): 104 s on 16 vCPUs (AMD EPYC).", "a search for a fragment's poses among spectators with the learned potential PET-MAD (83 atoms): 258 s on 16 vCPUs (AMD EPYC).", "r²SCAN+rVV10 single point on a slab in our DFT code, with a search for lower electronic states, 2 runs (76 to 83 atoms): 150 to 377 s each on 16 vCPUs (AMD EPYC, Intel Xeon).", "optB88-vdW single point on a slab in our DFT code, with a search for lower electronic states, 2 runs (76 to 83 atoms): 68 to 179 s each on 16 vCPUs (AMD EPYC, Intel Xeon).", "RPBE single point on a slab in our DFT code, with a search for lower electronic states, 2 runs (76 to 83 atoms): 35 to 146 s each on 16 vCPUs (AMD EPYC, Intel Xeon).", "rev-vdW-DF2 force constants of an adsorbate by finite differences in our DFT code, 2 runs (83 atoms): 286 to 821 s each on 16 vCPUs (AMD EPYC, Intel Xeon)."]}